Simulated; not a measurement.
{"formula": "KNaHfCl6", "space_group": "P-31c", "property": "relaxed structure and formation energy", "method": {"name": "r²SCAN+rVV10", "program": "dft"}, "notes": ["A learned potential took the relaxation's first steps, and DFT finished it. No distortion of lower symmetry was looked for, except any that an order of spins or orbitals brings, so the crystal may be unstable against one.", "The values with spin–orbit coupling rest on a further run, with no atom moved. All the others leave it out.", "The hull is built from a list of measured and predicted phases of these elements, in the same method. Most of those were relaxed by a learned potential and then loosely by DFT, which in a few left the potential's cell as it was.", "In our tests the cohesive energies of 22 transition metals missed by 0.4 eV per atom on average, and a compound carries its elements' errors in proportion.", "The formation energy is relative to bcc K, bcc Na, hcp Hf and Cl₂ molecules.", "Our list of phases has no other structure of this formula, so none was compared.", "The gap of a halide in r²SCAN+rVV10 is typically 25 to 35% too narrow, by our tests."], "structure": {"cell": {"a": 6.873, "c": 12.675}, "sites": [["K", "2b", 0, 0, 0], ["Na", "2c", "1/3", "2/3", 0.25], ["Hf", "2d", "2/3", "1/3", 0.25], ["Cl", "12i", 0.0334, 0.385, 0.6376]], "relaxed_in": "r²SCAN+rVV10", "before_relaxation": {"source": "a calculated one from the Alexandria database", "space_group": "P-31c", "cell": {"a": 7.021, "c": 13.292}, "sites": [["K", "2b", 0, 0, 0], ["Na", "2c", "1/3", "2/3", 0.25], ["Hf", "2d", "2/3", "1/3", 0.25], ["Cl", "12i", 0.0394, 0.3878, 0.6426]]}}, "values": {"formation_energy_eV_per_atom": -2.239, "energy_above_hull_meV_per_atom": 21, "cohesive_energy_eV_per_atom": 4.09, "band_gap_eV": 4.81, "gap_is_direct": false, "least_direct_gap_eV": 4.83, "density_g_per_cm3": 2.9, "volume_Å3_per_atom": 28.81, "magnetic_order": "none", "formation_energy_with_spin_orbit_eV_per_atom": -2.238, "band_gap_with_spin_orbit_eV": 4.73, "least_direct_gap_with_spin_orbit_eV": 4.73, "dimensions_of_bonding": 3, "is_polar": false, "nearest_neighbours_Å": {"Hf–Cl": 2.46, "Na–Cl": 2.76, "K–Cl": 3.08}, "neighbours": {"K": "6 Cl at 3.08 Å [KCl₆ octahedron]", "Na": "6 Cl at 2.76 Å [NaCl₆ octahedron, angles 75 to 96°]", "Hf": "6 Cl at 2.46 Å [HfCl₆ octahedron, angles 87 to 94°]", "Cl": "1 Hf at 2.46 Å, 1 Na at 2.76 Å and 1 K at 3.08 Å"}, "shortest_distances_of_other_pairs_Å": {"Na–Hf": 3.97}, "lowest_mixture_of_other_formulas": [{"formula": "K2HfCl6", "space_group": "P2_1/c", "share_of_atoms": 0.5, "formation_energy_eV_per_atom": -2.324, "structure_is_from": "Alexandria"}, {"formula": "Na2HfCl6", "space_group": "P2_1/c", "share_of_atoms": 0.5, "formation_energy_eV_per_atom": -2.196, "structure_is_from": "OQMD"}], "energy_above_that_mixture_meV_per_atom": 21}, "notes_on_the_results": {"notes": ["Through its 6 Cl, Na shares edges with 3 Hf. Through its 6 Cl, Hf shares edges with 3 Na. That count leaves out K.", "No moments survive from a start with parallel spins.", "The band gap is indirect, from a point near k = (0.37, 0, 0) to Γ. The least direct gap lies at M. Here k is in the reciprocal axes of the conventional cell."], "on_the_method": {"known_error": "On compounds with a large volume per atom in our tests, it missed measured formation enthalpies by 0.06 eV per atom and volumes by 1.7% on average. Its competing phases and elements may have used any of our builds. Put on one zero, their energies agreed within 0.13 meV per atom in nine of ten, but about one magnetic run in fifty ended in another state."}}, "run_times": {"relaxation_and_ground_state": ["The learned potential PET-MAD, first guess at the structure, which DFT may not use (18 atoms): 10 s on 4 vCPUs (AMD EPYC).", "r²SCAN+rVV10 single point, 3 runs (18 atoms): from 20 s (32 k-points, spin-polarised) to 32 s (18 k-points) on 4 vCPUs, summing to 77 s.", "r²SCAN+rVV10 relaxation (18 atoms, 32 k-points, 6 steps): 19 s on 16 vCPUs (AMD EPYC).", "r²SCAN+rVV10 single point with band energies, 2 runs (18 atoms, 32 k-points): 12 s (bands at 25 k-points) and 13 s (bands at 49 k-points) on 16 vCPUs (Intel Xeon).", "r²SCAN+rVV10+SOC single point with band energies (18 atoms, 18 k-points, bands at 10 k-points): 15 s on 16 vCPUs (AMD EPYC).", "Together these used 22 vCPU-minutes."]}}